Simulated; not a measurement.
{"material": "amorphous SiO₂/largely crystalline HfO₂ with an oxide layer of 50% Na and 50% Tc, at 10.9×10¹⁴ cations/cm²", "family": "thinner and thicker dipole layers between amorphous silica and largely crystalline hafnia", "design": {"dopant": "Na", "codopant": "Tc", "share": 50, "cations": 12}, "added_cations_1e14_per_cm2": {"Na": 5.44, "Tc": 5.44}, "method": "Learned potentials made this structure. NEP89 quenched the two films, and PET-MAD relaxed them, and then, with every mass set to 25 u, melted the middle of the stack at 5000 K, held it at 3200 K for 4.5 ps, cooled it to 1400 K in 9 ps and then to 100 K, and relaxed it. r²SCAN at 500 eV (PAW, Γ point, dipole correction) then relaxed it for up to 12 steps, towards 0.12 eV/Å. Atoms tagged 0 stayed where the potentials put them, and those tagged 2 moved as one body. The undoped stacks' and crystalline oxides' values were calculated beforehand in the DFT code, with the same PAW files. A threshold shift is the vacuum step of a blank, which is the same stack with a layer of HfO₂, less this stack's. In trials with Tc alone, at eight cations a cell, no chain of bonds joined the silica to the hafnia in 8 of 11 cells. The shift of such a cell is that of two separate faces with the oxide between them, and not of a bonded gate stack. The blank's layer has as many cations as this one. What HSE06 adds to the blank is taken from a blank with eight. No cell was tested for whether bonds still join the silica to the hafnia.", "check_against_measurements": "At this dose the method failed its check. With La, Al and Y, mean shifts from the blank were 0.37 V off, where predicting no shift gives 0.29, though the three came out in the measured order. From the stack with no layer, which wasn't the check's zero, they were 0.20 V off. The measured values were interpolated or scaled from other doses, and the other elements and quantities are unchecked at this one. No measured shift was compared for Na. No measured shift was compared for Tc.", "limits": "There is no silicon channel, gate metal or fixed charge, and the layer was put at the interface by hand. The potentials have no explicit long-range electrostatics. PET-MAD's energies favour large dipoles more than r²SCAN's do, so it probably exaggerates differences between layers. The slab's free faces can set its gap. The melt's height is fixed by an assumed volume for each oxide, which the added thickness mostly repeats.", "note": "This is one small glass. Its step scatters from glass to glass by 0.6 to 1.2 V, depending on the layer, so only the mean of many is a prediction. A state's shares are as the DFT code divides it among the atoms, and another division would give other shares.", "zero_of_the_shifts": "The blank only adds HfO₂ to HfO₂, which should shift nothing, yet its vacuum step lies 0.41 ± 0.05 V from that of the stack with no layer, for an unknown cause. So the zero of these shifts is unsure by about that much, and those from the blank were mostly more negative than the measured ones.", "r2SCAN": {"vacuum_step_hafnia_less_silica_eV": -2.192, "slab_gap_eV": 0.46, "highest_filled_state_shares": {"Si": 0.04, "O": 0.94, "Hf": 0.0, "Tc": 0.0, "Na": 0.02}, "lowest_empty_state_shares": {"Si": 0.0, "O": 0.47, "Hf": 0.03, "Tc": 0.5, "Na": 0.0}, "threshold_shift_V": 0.534, "largest_force_left_eV_per_angstrom": 0.401, "dopants": {"Na": {"effective_coordination_number": 3.93, "oxygen_bond_angstrom": 2.351, "share_of_its_oxygens_on_Si": 0.11, "share_of_its_oxygens_on_Hf": 0.28}, "Tc": {"effective_coordination_number": 4.05, "oxygen_bond_angstrom": 1.729, "share_of_its_oxygens_on_Si": 0.0, "share_of_its_oxygens_on_Hf": 0.32}}, "Si_O_Si_bridges": 47, "oxygens_on_one_Si": 2, "O_O_bonds": 0}, "structure_from_the_learned_potentials": {"cell_angstrom": [10.5, 10.5, 32.0], "elements": "Si O Si Si Si O O O O Si O O Si O O O O O Si O O Si O O Si Si O Si O Si O O O O Si O O Si O Si O O O Si Si O Si Si Si O Si O O O Si O O O O O O O O Si O O O O O Si O O Hf O Hf O O O O O O Hf O O O Hf Hf O Hf O O Hf Hf Hf O O Hf O Hf O O Hf Hf Hf O Hf O O O Hf O O Hf Hf Hf O O O O O O Hf O O Hf O O O O O O O O O O Hf O O Hf Hf O O O O O O O O O Tc Na Na Na Na Tc O O Tc O Tc O O O O O O O O O O O Na O O Tc O O O Na Tc", "tags": "000010011100010000011100110110011101101110000110110000111001101111001000221212122212212122222111211121122122221122122121122111222221111112111111111111111111111111111111111111111111", "positions_angstrom": [[8.664, 9.329, 6.228], [10.185, 8.838, 6.168], [7.684, 6.596, 6.082], [7.259, 2.282, 8.508], [7.961, 8.739, 11.579], [2.057, 10.131, 6.15], [5.978, 1.662, 7.714], [4.66, 4.87, 13.162], [5.244, 5.242, 10.527], [2.807, 2.387, 9.054], [9.453, 3.037, 5.235], [3.985, 9.291, 7.625], [4.941, 5.082, 6.255], [2.115, 9.634, 10.577], [10.035, 4.465, 7.484], [1.264, 8.725, 8.213], [8.048, 9.364, 7.749], [1.68, 3.224, 8.281], [7.469, 8.053, 8.548], [3.782, 9.626, 12.627], [4.335, 7.215, 11.984], [2.193, 9.773, 12.205], [6.226, 5.941, 5.738], [8.746, 0.332, 5.618], [5.277, 4.37, 9.18], [4.278, 5.584, 11.812], [8.416, 2.32, 7.392], [8.518, 1.342, 11.246], [4.18, 3.185, 9.294], [5.539, 1.998, 6.168], [4.389, 0.881, 5.898], [0.97, 3.399, 12.258], [0.645, 7.543, 10.446], [7.727, 1.49, 9.814], [3.386, 0.126, 6.939], [2.253, 1.991, 10.499], [0.548, 4.811, 9.98], [2.026, 5.938, 6.102], [8.466, 10.242, 11.556], [4.908, 8.71, 11.824], [6.768, 3.758, 8.99], [6.88, 1.986, 5.245], [7.811, 8.13, 5.48], [4.512, 8.522, 8.926], [0.859, 4.606, 8.398], [10.126, 1.591, 10.94], [1.066, 1.907, 11.571], [1.22, 8.806, 6.592], [1.191, 4.841, 11.491], [2.748, 5.201, 11.339], [9.922, 4.499, 5.855], [8.8, 5.603, 5.459], [1.813, 5.718, 7.703], [5.887, 7.891, 8.407], [0.215, 7.52, 12.032], [2.273, 9.559, 15.566], [6.48, 8.702, 12.301], [4.932, 5.23, 7.858], [3.539, 5.602, 5.636], [3.248, 7.583, 9.382], [1.558, 0.727, 12.604], [0.9, 5.006, 5.339], [4.935, 9.297, 10.296], [1.813, 8.33, 9.65], [7.882, 8.089, 10.09], [9.153, 7.879, 12.308], [4.967, 3.49, 5.944], [1.839, 7.519, 5.849], [1.238, 8.562, 12.781], [8.409, 1.913, 5.821], [7.998, 6.759, 7.696], [3.024, 1.074, 8.182], [6.25, 5.118, 25.24], [7.361, 3.368, 24.949], [4.413, 6.923, 22.648], [10.082, 10.365, 24.751], [2.309, 5.391, 19.122], [7.692, 1.619, 26.763], [4.645, 6.967, 18.708], [4.883, 1.615, 26.715], [10.082, 3.361, 24.747], [3.585, 10.365, 26.338], [6.198, 3.464, 21.093], [2.113, 10.364, 24.946], [7.363, 10.37, 24.95], [2.065, 4.98, 21.248], [0.998, 1.615, 25.228], [10.496, 3.621, 17.055], [1.0, 8.615, 25.231], [2.441, 8.616, 26.761], [2.44, 1.618, 26.754], [8.837, 3.365, 26.336], [0.999, 5.114, 25.229], [10.027, 3.35, 22.645], [10.185, 0.142, 15.018], [3.714, 4.04, 16.658], [6.25, 8.619, 25.237], [8.74, 4.957, 22.63], [10.018, 6.756, 22.693], [8.315, 10.191, 21.436], [4.834, 10.368, 24.755], [7.141, 1.476, 21.034], [1.866, 8.865, 21.321], [8.837, 10.367, 26.338], [7.694, 5.116, 26.765], [4.57, 10.42, 22.65], [10.135, 1.616, 26.708], [4.884, 5.116, 26.714], [2.112, 6.865, 24.947], [6.247, 1.618, 25.238], [10.04, 9.676, 17.744], [0.839, 5.132, 23.034], [3.586, 6.864, 26.339], [3.583, 3.365, 26.338], [1.97, 1.68, 21.545], [10.08, 6.864, 24.747], [4.883, 8.615, 26.711], [8.694, 2.318, 21.759], [2.44, 5.115, 26.76], [10.253, 7.923, 15.5], [6.025, 1.563, 22.954], [8.839, 6.865, 26.339], [7.693, 8.621, 26.765], [0.818, 1.806, 23.135], [4.695, 3.336, 22.583], [3.504, 5.07, 22.71], [4.832, 6.866, 24.754], [10.135, 5.113, 26.704], [4.832, 3.365, 24.756], [2.112, 3.367, 24.943], [10.135, 8.61, 26.707], [0.077, 6.05, 20.754], [0.749, 8.346, 22.943], [5.98, 8.7, 23.053], [2.735, 6.906, 16.853], [7.004, 8.679, 21.268], [3.42, 8.706, 22.813], [7.362, 6.869, 24.955], [9.561, 10.276, 19.77], [7.128, 5.267, 21.492], [5.953, 5.14, 23.133], [5.738, 10.318, 20.904], [0.773, 3.35, 21.021], [8.28, 7.324, 21.99], [10.143, 6.678, 18.034], [10.449, 1.58, 18.833], [3.278, 3.271, 20.967], [8.223, 8.403, 19.433], [0.715, 0.167, 20.874], [9.487, 6.982, 19.516], [3.542, 5.686, 14.894], [9.316, 2.179, 14.234], [2.039, 3.244, 18.082], [6.789, 0.385, 17.215], [5.301, 3.478, 17.077], [4.684, 9.868, 16.966], [3.863, 1.314, 15.103], [9.388, 2.589, 17.855], [2.792, 6.949, 21.168], [2.985, 6.944, 18.524], [7.979, 2.198, 12.452], [5.793, 6.865, 21.145], [8.388, 3.579, 18.778], [2.39, 8.493, 19.105], [3.492, 1.674, 22.944], [3.135, 10.496, 21.094], [8.53, 1.804, 16.579], [7.934, 9.33, 15.931], [7.918, 0.959, 19.231], [8.139, 5.837, 19.756], [10.484, 8.407, 20.297], [4.211, 0.086, 19.139], [5.221, 2.067, 18.089], [6.052, 4.726, 17.919], [9.635, 9.391, 16.036], [0.463, 5.959, 12.439], [2.541, 1.031, 17.557], [6.201, 3.141, 15.668], [6.063, 3.126, 13.199], [3.324, 0.19, 16.254]]}, "structure_after_r2SCAN": {"cell_angstrom": [10.5, 10.5, 32.0], "elements": "Si O Si Si Si O O O O Si O O Si O O O O O Si O O Si O O Si Si O Si O Si O O O O Si O O Si O Si O O O Si Si O Si Si Si O Si O O O Si O O O O O O O O Si O O O O O Si O O Hf O Hf O O O O O O Hf O O O Hf Hf O Hf O O Hf Hf Hf O O Hf O Hf O O Hf Hf Hf O Hf O O O Hf O O Hf Hf Hf O O O O O O Hf O O Hf O O O O O O O O O O Hf O O Hf Hf O O O O O O O O O Tc Na Na Na Na Tc O O Tc O Tc O O O O O O O O O O O Na O O Tc O O O Na Tc", "tags": "000010011100010000011100110110011101101110000110110000111001101111001000221212122212212122222111211121122122221122122121122111222221111112111111111111111111111111111111111111111111", "positions_angstrom": [[8.664, 9.329, 6.228], [10.185, 8.838, 6.168], [7.684, 6.596, 6.082], [7.259, 2.282, 8.508], [7.976, 8.737, 11.575], [2.057, 10.131, 6.15], [5.978, 1.662, 7.714], [4.686, 4.823, 13.083], [5.245, 5.287, 10.482], [2.812, 2.39, 9.05], [9.453, 3.037, 5.235], [3.985, 9.291, 7.625], [4.941, 5.082, 6.255], [2.136, 9.651, 10.552], [10.035, 4.465, 7.484], [1.264, 8.725, 8.213], [8.048, 9.364, 7.749], [1.68, 3.224, 8.281], [7.469, 8.053, 8.548], [3.812, 9.626, 12.614], [4.34, 7.202, 12.038], [2.228, 9.784, 12.175], [6.226, 5.941, 5.738], [8.746, 0.332, 5.618], [5.282, 4.369, 9.167], [4.28, 5.571, 11.768], [8.416, 2.32, 7.392], [8.517, 1.343, 11.24], [4.188, 3.184, 9.302], [5.539, 1.998, 6.168], [4.389, 0.881, 5.898], [0.97, 3.413, 12.262], [0.652, 7.553, 10.433], [7.749, 1.474, 9.797], [3.386, 0.126, 6.939], [2.258, 2.009, 10.5], [0.539, 4.812, 9.979], [2.026, 5.938, 6.102], [8.454, 10.247, 11.568], [4.928, 8.692, 11.82], [6.772, 3.754, 9.001], [6.88, 1.986, 5.245], [7.811, 8.13, 5.48], [4.512, 8.522, 8.926], [0.859, 4.606, 8.398], [10.132, 1.586, 10.973], [1.081, 1.914, 11.579], [1.22, 8.806, 6.592], [1.195, 4.848, 11.481], [2.746, 5.216, 11.304], [9.922, 4.499, 5.855], [8.8, 5.603, 5.459], [1.813, 5.718, 7.703], [5.887, 7.891, 8.407], [0.239, 7.531, 12.016], [2.732, 10.168, 15.362], [6.496, 8.676, 12.311], [4.932, 5.23, 7.858], [3.539, 5.602, 5.636], [3.256, 7.58, 9.393], [1.613, 0.736, 12.593], [0.9, 5.006, 5.339], [4.952, 9.28, 10.3], [1.823, 8.337, 9.642], [7.887, 8.087, 10.091], [9.179, 7.893, 12.307], [4.967, 3.49, 5.944], [1.839, 7.519, 5.849], [1.283, 8.568, 12.742], [8.409, 1.913, 5.821], [7.998, 6.759, 7.696], [3.024, 1.074, 8.182], [6.977, 5.548, 24.967], [8.089, 3.798, 24.677], [5.155, 7.335, 22.363], [10.81, 10.796, 24.479], [3.0, 5.827, 18.865], [8.419, 2.049, 26.491], [5.326, 7.396, 18.399], [5.61, 2.046, 26.443], [10.809, 3.791, 24.475], [4.313, 10.795, 26.066], [6.798, 3.864, 20.89], [2.84, 10.795, 24.674], [8.09, 10.8, 24.678], [2.775, 5.399, 20.99], [1.725, 2.045, 24.956], [10.771, 4.472, 17.604], [1.727, 9.045, 24.959], [3.168, 9.046, 26.489], [3.168, 2.048, 26.482], [9.565, 3.795, 26.064], [1.727, 5.544, 24.957], [10.725, 3.756, 22.401], [10.364, 0.766, 14.945], [4.452, 4.541, 16.48], [6.978, 9.05, 24.965], [9.465, 5.376, 22.244], [10.722, 7.192, 22.421], [9.043, 10.572, 21.184], [5.561, 10.798, 24.483], [7.873, 1.962, 20.828], [2.613, 9.284, 21.077], [9.564, 10.798, 26.066], [8.421, 5.546, 26.493], [5.302, 10.859, 22.38], [10.862, 2.046, 26.436], [5.611, 5.547, 26.442], [2.839, 7.295, 24.675], [6.974, 2.049, 24.966], [10.849, 10.156, 17.544], [1.542, 5.588, 22.759], [4.313, 7.294, 26.067], [4.311, 3.795, 26.066], [2.68, 2.112, 21.275], [10.808, 7.294, 24.475], [5.611, 9.045, 26.439], [9.35, 2.568, 21.87], [3.168, 5.545, 26.488], [10.86, 8.502, 15.228], [6.716, 1.974, 22.712], [9.567, 7.296, 26.067], [8.421, 9.052, 26.493], [1.565, 2.243, 22.867], [5.366, 3.763, 22.35], [4.209, 5.506, 22.465], [5.56, 7.296, 24.482], [10.863, 5.544, 26.432], [5.56, 3.796, 24.484], [2.84, 3.797, 24.671], [10.863, 9.041, 26.435], [0.767, 6.456, 20.432], [1.486, 8.75, 22.683], [6.734, 9.116, 22.766], [3.326, 7.367, 16.61], [7.712, 9.123, 20.986], [4.166, 9.122, 22.544], [8.089, 7.299, 24.682], [10.301, 10.67, 19.549], [7.819, 5.647, 21.152], [6.703, 5.596, 22.835], [6.477, 10.787, 20.62], [1.439, 3.782, 20.76], [9.026, 7.696, 21.554], [10.893, 7.262, 17.806], [11.084, 2.074, 18.641], [3.96, 3.716, 20.718], [8.965, 8.863, 19.136], [1.459, 0.589, 20.598], [10.153, 7.409, 19.288], [4.077, 6.194, 14.678], [9.177, 2.774, 14.118], [2.568, 3.818, 17.701], [7.403, 0.808, 17.065], [6.053, 3.928, 16.736], [5.203, 10.286, 16.718], [4.548, 1.721, 14.788], [9.813, 3.186, 18.162], [3.526, 7.364, 20.889], [3.661, 7.385, 18.264], [7.936, 2.222, 12.408], [6.514, 7.27, 20.835], [8.895, 3.849, 19.477], [3.063, 8.921, 18.867], [4.196, 2.09, 22.679], [3.865, 10.918, 20.84], [8.922, 2.718, 16.762], [8.506, 9.606, 16.123], [8.673, 1.363, 19.015], [8.822, 6.275, 19.325], [11.179, 8.818, 20.122], [4.883, 0.636, 18.871], [5.976, 2.493, 17.71], [6.937, 5.105, 17.565], [10.183, 9.871, 15.921], [0.476, 5.971, 12.432], [3.218, 1.638, 17.28], [6.81, 3.617, 15.239], [5.948, 3.011, 13.043], [3.91, 0.698, 15.994]]}, "run_times": ["melt and quench of 2 cells with the learned potential PET-MAD, 64 runs (180 atoms): 3,535 to 6,091 s each on 4 vCPUs (AMD EPYC).", "r²SCAN relaxation, 128 runs (180 atoms): 208 to 1,401 s each on 16 vCPUs (AMD EPYC, Intel Xeon).", "HSE06 single point (180 atoms): 2,008 s on 16 vCPUs (AMD EPYC)."]}